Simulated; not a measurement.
{"formula": "NaTa(BO3)2", "space_group": "R-3", "property": "spin–orbit splittings at the band edges", "method": {"name": "r²SCAN with spin–orbit coupling", "program": "dft", "known_error": "In our tests on 11 semiconductors with no atom heavier than tellurium, r²SCAN's split-off energies were typically 5% under the measured ones (in Carrier and Wei, arXiv:cond-mat/0403409), while its gaps are usually too narrow, and its spin splittings have had only one test against measurement (Sakano et al., arXiv:1205.3005)."}, "notes": ["The bands, and so the gap, were made self-consistent with spin–orbit coupling, with no atom moved.", "The crystal has an inversion, which with time reversal keeps every level twofold, so no band's spins are split.", "Coordinates of k are in the reciprocal axes of the conventional cell.", "The remaining notes are on the crystal's structure and ground state.", "In a wide-gap oxide of Ti, V, Nb, Ta, Mo or W, the gap in r²SCAN is typically 0 to 15% below the measured edge of absorption, by our tests."], "structure": {"cell": {"a": 4.904, "c": 15.744}, "sites": [["Na", "3a", 0, 0, 0], ["Ta", "3b", 0, 0, 0.5], ["B", "6c", 0, 0, 0.2399], ["O", "18f", 0.0295, 0.4198, 0.9065]], "relaxed_in": "r²SCAN", "starting_structure": "a calculated one from the Alexandria database"}, "values": {"r²SCAN_gap_without_the_coupling_eV": 4.53, "r²SCAN_gap_with_the_coupling_eV": 4.47, "valence_top_at": "zone-boundary point k = (0.5, 0, 0.5)", "conduction_bottom_at": "zone-boundary point k = (0, 0, 1.5)", "valence_spin_splitting_meV": 0, "valence_spin_splitting_coefficient_α_eV_Å": 0, "conduction_spin_splitting_meV": 0, "conduction_spin_splitting_coefficient_α_eV_Å": 0}, "ground_state": {"method": "r²SCAN", "program": "dft", "energy_above_hull_meV_per_atom": 20, "magnetic_order": "none"}, "notes_on_the_results": {"notes": ["Without the coupling, neither edge is a threefold level that lies clear of the other bands, so no split-off energy is given."]}, "run_times": {"this_property": ["r²SCAN+SOC single point with band energies (10 atoms, 98 k-points, with a search for the band edges over many further k-points): 6 s on 16 vCPUs (AMD EPYC)."]}}